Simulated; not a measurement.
{"formula": "Ba(NH3)2Se2", "space_group": "P-1", "property": "relaxed structure and formation energy", "method": {"name": "r²SCAN+rVV10", "program": "dft", "known_error": "On layered crystals in our tests, it missed measured formation enthalpies by 0.08 eV per atom and volumes by 1.9% on average. Its competing phases and elements may have used any of our builds. Put on one zero, their energies agreed within 0.13 meV per atom in nine of ten, but about one magnetic run in fifty ended in another state."}, "notes": ["A learned potential took the relaxation's first steps, and DFT finished it. No distortion of lower symmetry was looked for, except any that an order of spins or orbitals brings, so the crystal may be unstable against one.", "The hull is built from a list of measured and predicted phases of these elements, in the same method. Most of those were relaxed by a learned potential and then loosely by DFT, which in a few left the potential's cell as it was.", "The formation energy leaves out zero-point energy, which matters with so much hydrogen, and in our tests those of compounds rich in N–H bonds lay 0.06 to 0.19 eV per atom below their measured enthalpies.", "A label such as H1 counts that element's sites, in the structure's order.", "Our list of phases has no other structure of this formula, so none was compared.", "The gap in r²SCAN+rVV10 is typically 20 to 30% too narrow, by our tests."], "caution": "Some of these results are doubtful; see the notes after them.", "values": {"formation_energy_eV_per_atom": -0.703, "energy_above_hull_meV_per_atom": 10, "cohesive_energy_eV_per_atom": 3.54, "band_gap_eV": 1.72, "gap_is_direct": false, "least_direct_gap_eV": 2.01, "density_g_per_cm3": 3.52, "volume_Å3_per_atom": 14.14, "magnetic_order": "none", "dimensions_of_bonding": 2, "is_polar": false, "nearest_neighbours_Å": {"N–H": 1.02, "Se–Se": 2.38, "Ba–N": 3.01}, "neighbours": {"Ba": "2 N at 3.01 Å (180° apart) and 8 Se at 3.34 to 3.54 Å", "N": "3 H at 1.02 Å and 1 Ba at 3.01 Å", "H1": "1 N at 1.02 Å, facing 1 Se at 2.77 Å (N–H···Se 139°)", "H2": "1 N at 1.02 Å, facing 1 N at 2.60 Å (N–H···N 132°)", "H3": "1 N at 1.02 Å, facing 1 Se at 2.84 Å (N–H···Se 117°)", "Se": "1 Se at 2.38 Å and 4 Ba at 3.34 to 3.54 Å"}, "lowest_mixture_of_other_formulas": [{"formula": "NH3", "space_group": "P2_13", "share_of_atoms": 0.727, "formation_energy_eV_per_atom": -0.365, "structure_is_from": "the Materials Project"}, {"formula": "BaSe3", "space_group": "P-42_1m", "share_of_atoms": 0.182, "formation_energy_eV_per_atom": -1.266, "structure_is_from": "the Materials Project"}, {"formula": "BaSe", "space_group": "Fm-3m", "share_of_atoms": 0.091, "formation_energy_eV_per_atom": -2.395, "structure_is_from": "the Materials Project"}], "energy_above_that_mixture_meV_per_atom": 10}, "structure": {"cell": {"a": 4.568, "b": 4.553, "c": 7.868, "alpha": 81.77, "beta": 74.03, "gamma": 90.12}, "sites": [["Ba", "1a", 0, 0, 0], ["N", "2i", 0.2072, 0.1844, 0.6016], ["H", "2i", 0.0933, 0.3745, 0.6208], ["H", "2i", 0.1927, 0.132, 0.4827], ["H", "2i", 0.4298, 0.2386, 0.5862], ["Se", "2i", 0.435, 0.4387, 0.1587]], "relaxed_in": "r²SCAN+rVV10", "before_relaxation": {"source": "a calculated one from the Alexandria database", "space_group": "P-1", "cell": {"a": 4.926, "b": 4.983, "c": 8.231, "alpha": 78.72, "beta": 74.81, "gamma": 82.3}, "sites": [["Ba", "1a", 0, 0, 0], ["N", "2i", 0.2358, 0.2629, 0.6474], ["H", "2i", 0.0636, 0.3977, 0.6341], ["H", "2i", 0.3232, 0.1997, 0.5325], ["H", "2i", 0.3793, 0.3752, 0.6698], ["Se", "2i", 0.3833, 0.3793, 0.1374]]}}, "notes_on_the_results": {"notes": ["The crystal's relaxation moved far from the starting structure.", "Through its 2 N and 8 Se, Ba shares faces with 4 Ba, and edges with 4 Ba.", "The strongest bonds, judged by their lengths, form layers, and the shortest contact between those is H–H at 2.06 Å. Between atoms other than H it is N–N at 3.31 Å.", "The formation energy is relative to bcc Ba, N₂ molecules, H₂ molecules and trigonal Se.", "No moments survive from a start with parallel spins.", "The band gap is indirect, from the zone-boundary point k = (0.5, 0, 0) to the zone-boundary point k = (0, 0, 0.5). The least direct gap lies at the zone-boundary point k = (0, 0, 0.5). Here k is in the reciprocal axes of the conventional cell."]}, "run_times": {"relaxation_and_ground_state": ["The learned potential PET-MAD, first guess at the structure, which DFT may not use (11 atoms): 19 s on 4 vCPUs (AMD EPYC).", "r²SCAN+rVV10 single point (11 atoms, 60 k-points, spin-polarised): 6 s on 16 vCPUs (Intel Xeon).", "r²SCAN+rVV10 relaxation, 3 runs (11 atoms): from 8 s (72 k-points, 2 steps) to 48 s (60 k-points, 21 steps) on 16 vCPUs (Intel Xeon), summing to 68 s.", "r²SCAN+rVV10 single point with band energies (11 atoms, 72 k-points, bands at 202 k-points): 7 s on 16 vCPUs (Intel Xeon).", "r²SCAN+rVV10 single point with band energies (11 atoms, 72 k-points, bands at 14 k-points): 7 s on 4 vCPUs (AMD EPYC).", "Together these used 23 vCPU-minutes."]}}